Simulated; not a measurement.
{"material": "amorphous SiO₂/largely crystalline HfO₂ with an oxide layer of 75% P and 25% Pr", "family": "dipole layers between amorphous silica and largely crystalline hafnia", "design": {"dopant": "P", "codopant": "Pr", "share": 25}, "added_cations_1e14_per_cm2": {"P": 5.44, "Pr": 1.81}, "method": "Learned potentials made this structure. NEP89 quenched the two films, and PET-MAD relaxed them, and then, with every mass set to 25 u, melted the middle of the stack at 5000 K, held it at 3200 K for 4.5 ps, cooled it to 1400 K in 9 ps and then to 100 K, and relaxed it. r²SCAN in our DFT code at 500 eV (PAW, Γ point, dipole correction) then relaxed it for up to 12 steps, towards 0.12 eV/Å. Atoms tagged 0 stayed where the potentials put them, and those tagged 2 moved as one body. The undoped stacks' and crystalline oxides' values were calculated beforehand in our DFT code, with the same PAW files. A threshold shift is the vacuum step of a blank, which is the same stack with a layer of HfO₂, less this stack's. The learned potential is poor for open 4f shells, so it melted La in place of Pr, and only the DFT relaxation tells the two apart. There Pr is trivalent, with its 4f electrons held in the core, so their levels are left out of the gap. In trials with P alone, no chain of bonds joined the silica to the hafnia in 3 of 16 cells. The shift of such a cell is that of two separate faces with the oxide between them, and not of a bonded gate stack.", "check_against_measurements": "This method missed its check: for six elements, differences between mean shifts were 0.32 V off, where 0.25 was allowed and predicting no change gives 0.44. That supports a large change's direction, and not its size. The other quantities are unchecked. No measured shift was compared for P. No measured shift was compared for Pr.", "limits": "There is no silicon channel, gate metal or fixed charge, and the layer was put at the interface by hand. The potentials have no explicit long-range electrostatics. PET-MAD's energies favour large dipoles more than r²SCAN's do, so it probably exaggerates differences between layers. The slab's free faces can set its gap. The melt's height is fixed by an assumed volume for each oxide, which the added thickness mostly repeats.", "note": "This is one small glass. Its step scatters from glass to glass by 0.6 to 1.2 V, depending on the layer, so only the mean of many is a prediction. A state's shares are as our DFT code divides it among the atoms, and another division would give other shares.", "caution": "Some of these results are doubtful; see the notes after them.", "zero_of_the_shifts": "The blank only adds HfO₂ to HfO₂, which should shift nothing, yet its vacuum step lies 0.26 ± 0.05 V from that of the stack with no layer, for an unknown cause. So the zero of these shifts is unsure by about that much, and those from the blank were mostly more negative than the measured ones.", "threshold_shift_of_all_cells_V": {"mean": -0.481, "standard_error": 0.098, "cells": 127, "mean_from_the_stack_with_no_layer": -0.208}, "r2SCAN": {"vacuum_step_hafnia_less_silica_eV": -0.85, "slab_gap_eV": 4.008, "highest_filled_state_shares": {"Si": 0.0, "O": 0.93, "Hf": 0.07, "Pr": 0.0, "P": 0.0}, "lowest_empty_state_shares": {"Si": 0.0, "O": 0.45, "Hf": 0.53, "Pr": 0.02, "P": 0.0}, "threshold_shift_V": -1.002, "largest_force_left_eV_per_angstrom": 0.077, "dopants": {"P": {"effective_coordination_number": 3.92, "oxygen_bond_angstrom": 1.539, "share_of_its_oxygens_on_Si": 0.33, "share_of_its_oxygens_on_Hf": 0.42}, "Pr": {"effective_coordination_number": 6.39, "oxygen_bond_angstrom": 2.46, "share_of_its_oxygens_on_Si": 0.14, "share_of_its_oxygens_on_Hf": 0.57}}, "Si_O_Si_bridges": 43, "oxygens_on_one_Si": 10, "O_O_bonds": 0}, "structure_from_the_learned_potentials": {"cell_angstrom": [10.5, 10.5, 30.0], "elements": "Si Si Si O O O O O Si O O O O O O O O O Si O Si O O O Si O O O O O Si O Si O O Si Si O Si Si Si O O O Si O O O Si O O Si O Si Si O O O O O O O O Si O O O Si Si O Si Si Hf O O Hf Hf O Hf O O O O O O Hf O Hf O Hf Hf O O Hf Hf O O O O Hf O O Hf O O O O Hf Hf Hf O Hf O O O O O Hf O O O O O Hf O Hf Hf O Hf O O O Hf O Hf O O O O O Hf O O O Pr O O O O O P O O O P O O Pr P O P O O P O O O O P O", "tags": "10100011001001011011010010101011010110001111011001101101000110010101100012212221222112122222121212221112112111221111212111212122111122222121112111111111111111111111111111", "positions_angstrom": [[4.973, 9.557, 10.654], [5.356, 6.507, 5.869], [5.583, 1.522, 9.158], [4.18, 5.397, 5.708], [1.628, 4.806, 5.637], [1.114, 8.47, 7.803], [3.06, 2.784, 11.93], [4.935, 2.36, 10.342], [8.049, 5.33, 6.081], [6.78, 2.412, 8.534], [0.826, 0.709, 14.865], [6.089, 2.103, 6.017], [2.906, 4.525, 7.932], [1.511, 9.883, 12.564], [0.042, 10.028, 6.004], [8.17, 3.115, 11.477], [2.025, 4.612, 13.072], [6.75, 5.894, 5.276], [2.918, 5.57, 9.211], [5.422, 9.619, 12.224], [1.043, 8.726, 6.211], [5.266, 8.135, 9.888], [2.514, 9.02, 5.652], [9.442, 9.755, 8.337], [0.915, 1.945, 9.36], [4.476, 9.098, 7.555], [3.372, 9.881, 10.623], [7.927, 3.803, 6.589], [0.848, 6.872, 12.614], [8.487, 1.21, 6.786], [9.354, 3.926, 10.689], [2.367, 2.665, 9.442], [0.017, 8.71, 8.961], [10.252, 4.667, 11.805], [3.513, 2.834, 5.995], [3.839, 1.158, 15.013], [0.235, 7.447, 13.976], [0.571, 7.324, 5.551], [4.574, 1.642, 6.368], [4.758, 7.742, 8.389], [6.182, 0.068, 13.293], [9.224, 8.128, 13.717], [7.187, 9.52, 14.137], [7.902, 7.665, 15.835], [0.358, 5.767, 5.99], [10.25, 2.916, 9.848], [1.074, 0.788, 10.439], [5.62, 6.753, 7.452], [9.351, 6.058, 8.515], [1.697, 5.69, 10.359], [8.805, 4.987, 9.606], [4.083, 9.208, 5.974], [3.947, 4.723, 10.164], [1.16, 5.441, 11.908], [9.804, 0.37, 7.208], [9.632, 7.408, 9.306], [4.896, 7.964, 5.25], [0.142, 5.61, 7.61], [4.504, 1.344, 7.973], [1.149, 8.543, 14.699], [3.122, 2.542, 14.357], [0.369, 1.413, 7.913], [4.37, 0.25, 5.551], [3.565, 3.16, 10.423], [9.456, 5.36, 5.254], [5.904, 0.085, 9.805], [3.315, 7.041, 8.556], [1.785, 9.975, 11.005], [1.613, 10.038, 14.166], [8.207, 6.273, 7.401], [3.06, 4.377, 6.309], [7.349, 2.369, 6.998], [9.904, 0.671, 19.355], [9.902, 5.383, 24.694], [6.406, 8.19, 24.749], [7.983, 8.498, 20.832], [1.156, 9.341, 24.318], [9.904, 0.133, 24.695], [8.153, 4.09, 24.323], [5.508, 2.814, 18.75], [1.154, 7.871, 22.928], [1.152, 5.347, 22.736], [2.903, 5.383, 24.689], [5.306, 8.991, 17.052], [8.017, 7.414, 18.98], [2.904, 1.508, 23.219], [4.304, 0.432, 19.51], [8.156, 9.34, 24.322], [6.401, 2.94, 24.75], [6.403, 1.504, 23.225], [1.153, 4.091, 24.318], [8.152, 2.62, 22.936], [10.01, 4.214, 20.756], [2.905, 6.757, 23.22], [9.849, 5.795, 19.544], [4.662, 0.096, 22.737], [6.535, 9.755, 20.525], [2.905, 8.193, 24.745], [4.659, 5.348, 22.738], [4.654, 4.091, 24.32], [4.562, 5.054, 19.55], [1.319, 5.177, 19.348], [0.953, 8.634, 20.576], [8.155, 7.87, 22.934], [6.484, 2.534, 16.588], [3.028, 4.248, 21.363], [8.153, 5.344, 22.739], [3.005, 5.008, 18.116], [9.159, 8.224, 17.523], [4.399, 3.004, 20.574], [4.656, 7.872, 22.931], [9.902, 1.505, 23.222], [7.854, 4.903, 19.802], [8.599, 9.942, 18.296], [2.861, 1.76, 21.178], [4.3, 3.974, 16.903], [8.153, 0.095, 22.74], [8.214, 3.093, 20.687], [6.403, 5.381, 24.697], [9.948, 1.803, 21.065], [6.555, 6.989, 21.126], [2.87, 8.328, 21.071], [1.152, 0.096, 22.736], [2.535, 0.862, 18.294], [9.907, 8.193, 24.746], [4.522, 9.45, 20.808], [4.658, 9.341, 24.32], [1.152, 2.62, 22.928], [1.438, 3.439, 20.775], [3.773, 6.863, 17.466], [6.34, 2.372, 21.172], [9.891, 7.071, 21.093], [6.405, 6.755, 23.223], [4.654, 2.622, 22.93], [9.903, 6.756, 23.221], [6.404, 0.131, 24.698], [2.905, 0.134, 24.688], [1.36, 10.386, 19.736], [2.902, 2.943, 24.744], [0.586, 1.312, 17.832], [6.24, 6.083, 19.312], [8.303, 1.956, 19.069], [9.904, 2.943, 24.747], [2.688, 2.935, 18.996], [6.343, 0.601, 18.16], [4.902, 8.017, 19.264], [1.603, 5.265, 16.62], [10.104, 3.945, 15.926], [9.648, 9.608, 20.744], [9.472, 1.465, 12.98], [3.307, 3.647, 13.233], [2.967, 9.209, 17.979], [0.896, 8.838, 10.296], [3.694, 1.19, 16.626], [8.169, 2.2, 12.772], [3.173, 10.283, 14.476], [6.475, 4.916, 17.592], [9.523, 1.778, 15.458], [0.13, 5.296, 16.258], [5.35, 0.908, 14.393], [5.724, 3.588, 17.375], [0.222, 7.887, 18.782], [10.441, 6.255, 15.038], [8.319, 8.746, 14.843], [7.805, 2.919, 14.034], [9.145, 9.684, 15.737], [9.757, 5.962, 17.375], [7.056, 1.114, 12.406], [4.2, 8.306, 17.838], [4.542, 4.406, 13.331]]}, "structure_after_r2SCAN": {"cell_angstrom": [10.5, 10.5, 30.0], "elements": "Si Si Si O O O O O Si O O O O O O O O O Si O Si O O O Si O O O O O Si O Si O O Si Si O Si Si Si O O O Si O O O Si O O Si O Si Si O O O O O O O O Si O O O Si Si O Si Si Hf O O Hf Hf O Hf O O O O O O Hf O Hf O Hf Hf O O Hf Hf O O O O Hf O O Hf O O O O Hf Hf Hf O Hf O O O O O Hf O O O O O Hf O Hf Hf O Hf O O O Hf O Hf O O O O O Hf O O O Pr O O O O O P O O O P O O Pr P O P O O P O O O O P O", "tags": "10100011001001011011010010101011010110001111011001101101000110010101100012212221222112122222121212221112112111221111212111212122111122222121112111111111111111111111111111", "positions_angstrom": [[4.944, 9.599, 10.559], [5.356, 6.507, 5.869], [5.591, 1.516, 9.148], [4.18, 5.397, 5.708], [1.628, 4.806, 5.637], [1.114, 8.47, 7.803], [2.926, 2.904, 11.818], [4.927, 2.302, 10.368], [8.049, 5.33, 6.081], [6.78, 2.412, 8.534], [0.999, 0.881, 14.776], [6.089, 2.103, 6.017], [2.906, 4.525, 7.932], [1.735, 9.958, 12.527], [0.042, 10.028, 6.004], [8.247, 3.203, 11.422], [2.169, 4.835, 13.028], [6.75, 5.894, 5.276], [2.947, 5.571, 9.192], [5.293, 9.819, 12.127], [1.043, 8.726, 6.211], [5.26, 8.138, 9.886], [2.514, 9.02, 5.652], [9.442, 9.755, 8.337], [0.953, 1.972, 9.33], [4.476, 9.098, 7.555], [3.355, 9.928, 10.414], [7.927, 3.803, 6.589], [0.917, 7.054, 12.472], [8.487, 1.21, 6.786], [9.456, 4.0, 10.688], [2.447, 2.594, 9.327], [0.017, 8.71, 8.961], [10.338, 4.748, 11.821], [3.513, 2.834, 5.995], [3.915, 1.378, 14.908], [0.239, 7.679, 13.783], [0.571, 7.324, 5.551], [4.574, 1.642, 6.368], [4.758, 7.742, 8.389], [6.155, 0.248, 13.124], [9.308, 8.482, 13.441], [7.129, 9.633, 13.854], [8.045, 8.042, 15.606], [0.358, 5.767, 5.99], [10.39, 3.052, 9.817], [1.056, 0.849, 10.45], [5.62, 6.753, 7.452], [9.351, 6.058, 8.515], [1.744, 5.723, 10.321], [8.825, 5.014, 9.616], [4.083, 9.208, 5.974], [3.997, 4.704, 10.094], [1.223, 5.574, 11.876], [9.804, 0.37, 7.208], [9.643, 7.407, 9.304], [4.896, 7.964, 5.25], [0.142, 5.61, 7.61], [4.504, 1.344, 7.973], [1.159, 8.691, 14.632], [3.144, 2.711, 14.224], [0.369, 1.413, 7.913], [4.37, 0.25, 5.551], [3.578, 3.15, 10.348], [9.456, 5.36, 5.254], [5.946, 0.061, 9.714], [3.315, 7.041, 8.556], [1.813, 10.035, 10.945], [1.75, 10.163, 14.132], [8.207, 6.273, 7.401], [3.06, 4.377, 6.309], [7.349, 2.369, 6.998], [9.828, 1.381, 19.052], [9.828, 6.203, 24.375], [6.331, 9.01, 24.43], [7.931, 9.199, 20.498], [1.081, 10.161, 23.999], [9.83, 0.953, 24.376], [8.078, 4.911, 24.004], [5.397, 3.507, 18.456], [1.08, 8.692, 22.609], [1.078, 6.167, 22.417], [2.828, 6.204, 24.37], [5.266, 9.662, 16.794], [7.98, 8.111, 18.665], [2.83, 2.328, 22.9], [4.234, 1.076, 19.28], [8.082, 10.16, 24.003], [6.326, 3.761, 24.431], [6.329, 2.324, 22.906], [1.079, 4.912, 23.998], [8.077, 3.44, 22.617], [9.912, 4.96, 20.501], [2.83, 7.578, 22.9], [9.762, 6.494, 19.265], [4.588, 0.917, 22.418], [6.49, 10.467, 20.184], [2.83, 9.014, 24.426], [4.585, 6.168, 22.419], [4.58, 4.911, 24.001], [4.502, 5.754, 19.257], [1.232, 5.881, 19.053], [0.899, 9.339, 20.278], [8.08, 8.69, 22.614], [6.327, 3.186, 16.285], [2.934, 5.035, 21.054], [8.079, 6.164, 22.42], [2.914, 5.695, 17.816], [9.16, 8.898, 17.233], [4.331, 3.8, 20.282], [4.582, 8.692, 22.612], [9.827, 2.325, 22.903], [7.758, 5.612, 19.489], [8.578, 10.666, 17.884], [2.782, 2.548, 20.85], [4.178, 4.643, 16.591], [8.079, 0.915, 22.421], [8.144, 3.811, 20.363], [6.329, 6.202, 24.378], [9.897, 2.553, 20.734], [6.471, 7.741, 20.801], [2.814, 8.989, 20.77], [1.078, 0.917, 22.416], [2.507, 1.53, 18.092], [9.833, 9.013, 24.426], [4.508, 10.099, 20.547], [4.583, 10.161, 24.001], [1.077, 3.44, 22.609], [1.361, 4.196, 20.472], [3.732, 7.539, 17.163], [6.271, 3.136, 20.863], [9.814, 7.826, 20.784], [6.331, 7.575, 22.904], [4.58, 3.442, 22.611], [9.829, 7.576, 22.902], [6.33, 0.951, 24.379], [2.831, 0.954, 24.369], [1.305, 11.097, 19.48], [2.828, 3.764, 24.424], [0.546, 1.931, 17.514], [6.164, 6.794, 18.964], [8.212, 2.633, 18.775], [9.83, 3.763, 24.428], [2.612, 3.655, 18.685], [6.225, 1.313, 17.87], [4.841, 8.679, 18.98], [1.524, 5.809, 16.321], [10.024, 4.322, 15.982], [9.578, 10.338, 20.418], [9.576, 1.53, 12.823], [3.365, 3.764, 13.077], [2.904, 9.86, 17.727], [0.875, 8.898, 10.299], [3.836, 1.659, 16.498], [8.255, 2.233, 12.668], [3.295, 10.419, 14.534], [6.353, 5.586, 17.272], [9.758, 2.11, 15.296], [0.024, 5.721, 16.071], [5.397, 1.155, 14.219], [5.599, 4.256, 17.065], [0.193, 8.58, 18.483], [10.258, 6.44, 14.708], [8.368, 9.077, 14.547], [7.898, 2.917, 13.954], [9.092, 10.162, 15.356], [9.734, 6.55, 17.129], [7.117, 1.212, 12.238], [4.145, 8.979, 17.558], [4.685, 4.368, 13.032]]}, "notes_on_the_results": {"known_limit": "Where our DFT code holds a lanthanide's 4f shell in the core, it uses pslibrary's PAW files with an added f projector. That projector was set by agreement with VASP, so a repeat in VASP isn't wholly independent. "}, "run_times": ["melt and quench of 2 cells with the learned potential PET-MAD, 64 runs (170 atoms): 2,153 to 7,219 s each on 4 vCPUs (AMD EPYC, Intel Xeon).", "r²SCAN relaxation in our DFT code, 128 runs (170 atoms): 154 to 1,458 s each on 16 vCPUs (AMD EPYC, Intel Xeon).", "HSE06 single point in our DFT code, 4 runs (170 atoms): 589 to 889 s each on 16 vCPUs (AMD EPYC, Intel Xeon)."]}